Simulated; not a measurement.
{"formula": "CaZrV2O7", "space_group": "C2", "property": "electric field gradients and quadrupole couplings", "method": {"name": "r²SCAN+U (U = 1 eV on V)", "program": "dft", "known_error": "In our tests on 74 crystals, none a known magnet or with a U, 83 quadrupole couplings lay typically 10% from the measured ones, but small ones can be far off, and in four salts with nearly degenerate d orbitals Fe's Mössbauer splittings were mostly 1.6 to 3 times too large."}, "notes": ["The gradients are for atoms at rest. Vzz is the tensor's principal value of largest size. A coupling is the size of eQVzz/h, for the isotope's tabulated quadrupole moment Q (Stone, IAEA, INDC(NDS)-0833, 2021). A site's number counts its element's sites in the structure's order.", "The gradients are those of the magnetic state, whose order, uneven filling of the orbitals or slight distortion can give a site a gradient or an asymmetry that the structure's symmetry forbids. Where it makes a site's atoms differ, the largest is given. An NQR line leaves out the hyperfine field of that order, which would split it.", "The remaining notes are on the crystal's structure and ground state.", "r²SCAN+U can choose the wrong magnetic order, or give one to a crystal that really has none.", "A U can give moments to a compound with one d electron that really has none, as it does the metal SrVO₃, and VO₂, whose ions really pair."], "caution": "Some of these results are doubtful; see the notes after them.", "values": {"sites": {"Ca": {"Vzz_1e21_V_per_m2": 3.16, "asymmetry": 0.65, "isotope": "43Ca", "quadrupole_coupling_size_MHz": 3.12, "highest_NQR_line_MHz": 0.639}, "Zr": {"Vzz_1e21_V_per_m2": -6.74, "asymmetry": 0.58, "isotope": "91Zr", "quadrupole_coupling_size_MHz": 28.7, "highest_NQR_line_MHz": 8.13}, "V": {"Vzz_1e21_V_per_m2": 4.31, "asymmetry": 0.85, "Vzz_axis": "at 66° to its shortest bond (to O)", "isotope": "51V", "quadrupole_coupling_size_MHz": 5.42, "highest_NQR_line_MHz": 1.07}, "O1": {"Vzz_1e21_V_per_m2": 2.34, "asymmetry": 0.0, "isotope": "17O", "quadrupole_coupling_size_MHz": 1.45, "highest_NQR_line_MHz": 0.435}, "O2": {"Vzz_1e21_V_per_m2": 2.79, "asymmetry": 0.71, "isotope": "17O", "quadrupole_coupling_size_MHz": 1.73, "highest_NQR_line_MHz": 0.478}, "O3": {"Vzz_1e21_V_per_m2": 2.79, "asymmetry": 0.45, "isotope": "17O", "quadrupole_coupling_size_MHz": 1.72, "highest_NQR_line_MHz": 0.499}, "O4": {"Vzz_1e21_V_per_m2": -4.18, "asymmetry": 0.3, "isotope": "17O", "quadrupole_coupling_size_MHz": 2.59, "highest_NQR_line_MHz": 0.762}}}, "structure": {"cell": {"a": 6.618, "b": 9.144, "c": 5.087, "beta": 100.35}, "sites": [["Ca", "2a", 0, 0, 0], ["Zr", "2a", 0, 0.6185, 0], ["V", "4c", 0.2434, 0.3058, 0.4042], ["O", "2b", 0, 0.2854, 0.5], ["O", "4c", 0.0838, 0.7973, 0.2754], ["O", "4c", 0.2049, 0.4712, 0.2105], ["O", "4c", 0.247, 0.6443, 0.7958]], "relaxed_in": "r²SCAN+U (U = 1 eV on V)", "starting_structure": "a calculated one from the Open Quantum Materials Database"}, "ground_state": {"method": "r²SCAN+U", "program": "dft", "energy_above_hull_meV_per_atom": 92, "magnetic_order": "ferromagnetic", "kind_of_order_is_decided_in_this_method": false}, "notes_on_the_results": {"notes": ["By Löwdin's projections, V's d orbitals hold 3.23 electrons, and dxy + dx²−y² − (dxz + dyz)/2 − dz² is +0.38, with z along the axis of Vzz. These counts move charge from anions to cations, so they compare only between sites with like neighbours, and to about 0.03 electron. A positive imbalance makes Vzz more positive, but uneven p orbitals, which aren't counted, often outweigh it.", "Where the asymmetry is near 1, Vzz's sign and axis say little.", "The remaining notes are on the crystal's structure and ground state.", "The crystal's relaxation moved far from the starting structure.", "The magnetic order is undecided, since the lowest states are too close to rank with confidence.", "The gap depends on the order: in r²SCAN+U and on the same k-points, another state, with opposed spins and no net moment, has a gap that is 0.23 eV wider.", "The electrons with a U may settle in several states, and this is the lowest that a search found in this cell."]}, "run_times": {"this_property": ["r²SCAN+U single point with electric field gradients (11 atoms, 320 k-points, spin-polarised): 35 s on 16 vCPUs (AMD EPYC).", "r²SCAN+U single point (11 atoms, 320 k-points, spin-polarised): 34 s on 16 vCPUs (AMD EPYC).", "Together these used 18 vCPU-minutes."]}}